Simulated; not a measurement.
{"formula": "MgHg4Te5", "space_group": "P3m1", "property": "lattice thermal conductivity", "of": {"temperature_K": 300}, "method": {"name": "the phonons' Boltzmann equation with three-phonon, four-phonon and isotope scattering but none by electrons, and wave-like tunnelling between branches, on forces from r²SCAN+rVV10", "program": "The DFT code, phono3py 4.13 and FourPhonon 1.3, with our own scripts for the force constants", "known_error": "In our tests near 300 K, some in PBEsol, crystals that were too anharmonic for this method or had imaginary modes came out at 0.3 to 4 times the measured value."}, "notes": ["Mg and Hg are ordered here on sites with like surroundings, over which a real sample may mix them at random. The conductivity is the ordered model's. Scattering by disorder is left out, so the disordered alloy's may be several times lower, above all where it mixes unlike masses.", "An element's sites are numbered in the order in which the structure lists them.", "The supercells' electrons are smeared by 0.2 eV, which weakens any anomaly that comes from the Fermi surface.", "Wavevectors q are in the reciprocal axes of the conventional cell.", "The values leave out spin–orbit coupling."], "caution": "Some of these results are doubtful; see the notes after them.", "structure": {"cell": {"a": 4.6, "c": 37.673}, "sites": [["Mg", "1a", 0, 0, 0], ["Mg", "1a", 0, 0, 0.1981], ["Hg", "1a", 0, 0, 0.397], ["Hg", "1a", 0, 0, 0.5982], ["Hg", "1a", 0, 0, 0.7995], ["Hg", "1b", "1/3", "2/3", 0.0978], ["Hg", "1b", "1/3", "2/3", 0.2962], ["Hg", "1b", "1/3", "2/3", 0.4976], ["Hg", "1b", "1/3", "2/3", 0.6989], ["Hg", "1b", "1/3", "2/3", 0.8998], ["Te", "1a", 0, 0, 0.1237], ["Te", "1a", 0, 0, 0.3218], ["Te", "1a", 0, 0, 0.5231], ["Te", "1a", 0, 0, 0.7243], ["Te", "1a", 0, 0, 0.9255], ["Te", "1b", "1/3", "2/3", 0.0225], ["Te", "1b", "1/3", "2/3", 0.2208], ["Te", "1b", "1/3", "2/3", 0.4224], ["Te", "1b", "1/3", "2/3", 0.6237], ["Te", "1b", "1/3", "2/3", 0.8247]], "relaxed_in": "r²SCAN+rVV10", "starting_structure": "a calculated one from the Alexandria database"}, "values": {"conductivity_W_per_m_K": null}, "ground_state": {"method": "r²SCAN+rVV10", "program": "dft", "energy_above_hull_meV_per_atom": 11, "magnetic_order": "none"}, "notes_on_the_results": {"notes": ["The conductivity isn't settled, since at 300 K the calculated widths of its phonons are on average 10.5% of their frequencies, and we trust this perturbation theory only up to 8%. Without four-phonon scattering, whose calculated rates are unsure once they are so high, the mean width would be 4.3%. The fitted force constants give no imaginary phonon.", "The solution itself came to 0.66 W/(m K), as a mean over directions. That and the figures below may be far off, and count as no values. In our tests, crystals that were too anharmonic mostly came out at 0.4 to 0.9 times their measured conductivities, but CuI at 4 times. The force constants were fitted to the forces in 70 randomly displaced supercells, without the long-range forces of Born charges, which need a gap.", "By direction, the solution came to 0.70 W/(m K) in the plane of a and b, and 0.58 along c.", "In r²SCAN+rVV10 the crystal has no gap, or one of under 0.1 eV. Heat that electrons carry, which is most of a good metal's, is left out, and so is their scattering of phonons. In our test, InAs, InSb and black phosphorus, whose calculated gaps are under 0.1 eV, came within 13% of their measured conductivities. Cu, TiC and θ-TaN came within 15% of the lattice's part in published calculations that have that scattering, but W was 4 times as high. Al was about 2 to 3.5 times as high as published even without it. TiN, HfN, TaC and NbC, which were checked for their high values, were 4 to 9 times as high as published lattice parts.", "The heat capacity is 1.17 MJ/(m³ K). In displacements as large as classical thermal motion's, the cubic forces are 28% of the harmonic ones. The strongest bonds set that figure, which says little of a loosely held atom. Over all the modes, most of which carry little heat, the phonons' widths are on average 10.5% of their frequencies, and would be 4.3% without four-phonon scattering. Four-phonon collisions make 44% of the scattering of those that carry the heat.", "Half of the heat is carried by phonons below 31 cm⁻¹, and nine tenths below 70, in a spectrum that reaches 268 and whose widest gap runs from 145 to 231. Half is carried by free paths of over 9.9 nm, in modes that hold 1.6% of the heat capacity. Half is carried by phonons that are faster than 1.3 km/s, and half by those that live longer than 6.9 ps. These medians follow whichever modes still carry the heat, so more scattering can raise them.", "By frequency, in steps of 10 cm⁻¹ from zero, the shares of the heat are 25, 17, 7, 6, 9, 13, 13 and 6%, with 4% above 80. By branch, counted from the lowest at each wavevector, the first 6 carry 11, 12, 4, 4, 11 and 0%, and the other 54 together 59%.", "These are the 8 modes with the largest shares of the heat on this mesh of 363 wavevectors, each with its number of equivalent wavevectors, its frequency, speed and lifetime, and their joint share: branch 5 at q = (0, 0, 1/3), ×2, 9 cm⁻¹, 3.1 km/s, 270 ps, 10.2%; branch 1 at q = (1/11, 0, 0), ×6, 8 cm⁻¹, 1.1 km/s, 84 ps, 4.3%; branch 2 at q = (0, 1/11, 1/3), ×6, 10 cm⁻¹, 1.3 km/s, 58 ps, 3.5%; branch 2 at q = (1/11, 0, 1/3), ×6, 10 cm⁻¹, 1.3 km/s, 50 ps, 3.0%; branch 2 at q = (0, 0, 1/3), ×2, 4 cm⁻¹, 1.2 km/s, 410 ps, 2.2%; branch 1 at q = (0, 0, 1/3), ×2, 4 cm⁻¹, 1.2 km/s, 410 ps, 2.2%; branch 2 at q = (1/11, 0, 0), ×6, 9 cm⁻¹, 0.98 km/s, 45 ps, 1.9%; branch 1 at q = (0, 1/11, 1/3), ×6, 9 cm⁻¹, 0.94 km/s, 43 ps, 1.4%. The modes nearest Γ also stand for the longer waves that the mesh misses, so their shares, and those of the lowest frequencies, depend on the mesh. The four-phonon rates are sampled at random, so the lifetime and share of a mode that is scattered mostly that way can be far off.", "It would be 127% higher without four-phonon scattering, 1% higher with one isotope of each element, and the same by relaxation times, which treat every collision as resisting the flow. The rise without four-phonon scattering is more than those collisions' share suggests, partly since it rests on modes with little other scattering, which are sampled coarsely. Tunnelling between modes gives 16% of it, or 0.10 W/(m K), which is left out of the shares of the heat above. In grains of 100 nm, whose walls scatter every phonon, it is 0.52 W/(m K), or 79% as much. That includes 0.10 W/(m K) of tunnelling, which was calculated again with the walls' scattering added to the modes' widths. Of the heat in those grains, tunnelling aside, half is carried below 46 cm⁻¹ and nine tenths below 73, and the lowest three branches carry 18%. With tunnelling, the conductivity within such a grain is 0.62 W/(m K) along a, 0.62 along b and 0.31 along c. Tunnelling isn't calculated again for the mean values without four-phonon scattering and with one isotope of each element, but is held at 0.10 W/(m K).", "By the fitted force constants, the lowest optical mode at Γ is 10 cm⁻¹, moving the atoms mostly perpendicular to c, with 60% of its kinetic energy on Hg (13% on Hg3 and 13% on Hg5) and 39% on Te; and the lowest mode of the waves that double the cell, at A, is 5 cm⁻¹, moving the atoms mostly perpendicular to c, with 60% of its kinetic energy on Hg (13% on Hg2 and 11% on Hg6) and 39% on Te. Under 40 cm⁻¹ the fit can be off by tens of cm⁻¹, and can hide a weak instability. A mode can be low because its atoms are heavy, so these shares needn't show which atom is held most loosely.", "At 300 K its phonons are strongly damped. Heat then also shifts their frequencies, which is left out, and can change the value by a third or more. This cell is nearly made up of copies of a smaller one, whose branches it folds together, so tunnelling's share isn't settled. In our test, on structures that a learned potential relaxed and with its forces, practically pure MgO, Si and AlN in cells of 16 to 64 atoms got 11 to 25% less conductivity than in their own cells, and up to 22% of it counted as tunnelling, against under 1%.", "Its harmonic spectrum, by frozen waves, leaves it unsettled whether any mode is imaginary.", "The remaining notes are on the crystal's structure and ground state.", "The ground state's bands, in r²SCAN+rVV10, touch or overlap only slightly, and that functional can close a real gap."]}, "run_times": {"this_property": ["Drawing of randomly displaced supercells: 2 s on 4 vCPUs (AMD EPYC).", "r²SCAN+rVV10 single point, 74 runs: from 37 s (60 atoms, 9 k-points) to 2.3 min (100 atoms, 16 k-points) on 16 vCPUs (AMD EPYC), summing to 99 min.", "phono3py and FourPhonon, phonon Boltzmann transport with three-phonon scattering and randomly sampled four-phonon processes, after a fit of force constants to given forces (20 atoms, 363 three-phonon q-points): 6.5 min on 16 vCPUs (AMD EPYC).", "Together these used 28 vCPU-hours."]}}